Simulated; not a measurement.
{"formula": "La4MgZn5", "space_group": "P4/mmm", "property": "relaxed structure and formation energy", "method": {"name": "r²SCAN", "program": "dft", "known_error": "On alloys and other crystals with few anions or none in our tests, it missed measured formation enthalpies by 0.05 eV per atom and volumes by 1.5% on average. Its competing phases and elements may have used any of our builds. Put on one zero, their energies agreed within 0.13 meV per atom in nine of ten, but about one magnetic run in fifty ended in another state."}, "notes": ["A learned potential took the relaxation's first steps, and DFT finished it. No distortion of lower symmetry was looked for, except any that an order of spins or orbitals brings, so the crystal may be unstable against one.", "The hull is built from a list of measured and predicted phases of these elements, in the same method. Most of those were relaxed by a learned potential and then loosely by DFT, which in a few left the potential's cell as it was.", "The states at the Fermi level are averaged over about 0.1 eV.", "A label such as La1 counts that element's sites, in the structure's order.", "The formation energy is relative to double hcp La, hcp Mg and hcp Zn.", "Our list of phases has no other structure of this formula, so none was compared."], "caution": "Some of these results are doubtful; see the notes after them.", "values": {"formation_energy_eV_per_atom": -0.266, "energy_above_hull_meV_per_atom": 71, "cohesive_energy_eV_per_atom": 2.74, "band_gap_eV": 0.0, "states_at_fermi_level_per_eV_per_atom": 0.76, "unenhanced_sommerfeld_coefficient_mJ_per_K2_per_mol_of_atoms": 1.79, "density_g_per_cm3": 6.08, "volume_Å3_per_atom": 24.76, "magnetic_order": "ferrimagnetic", "kind_of_order_is_decided_in_this_method": false, "net_moment_μB_per_formula_unit": 0.1, "dimensions_of_bonding": 3, "is_polar": false, "nearest_neighbours_Å": {"Zn–Zn": 2.87, "Mg–Zn": 2.96, "La–Zn": 3.21}, "neighbours": {"La1": "8 Zn (4 at 3.22 and 4 at 3.30 Å), 1 Mg at 3.47 Å and 5 La (4 at 3.67 and 1 at 3.79 Å)", "La2": "8 Zn (4 at 3.21 and 4 at 3.23 Å) and 6 La (4 at 3.67, 1 at 3.79 and 1 at 3.86 Å)", "Mg": "8 Zn at 2.96 Å and 2 La at 3.47 Å", "Zn1": "8 La at 3.23 Å", "Zn2": "1 Zn at 2.87 Å, 4 Mg at 2.96 Å and 4 La at 3.30 Å", "Zn3": "8 La (4 at 3.21 and 4 at 3.22 Å)"}, "shortest_distances_of_other_pairs_Å": {"Mg–Mg": 3.67}, "lowest_mixture_of_other_formulas": [{"formula": "LaZn", "space_group": "Pm-3m", "share_of_atoms": 0.4, "formation_energy_eV_per_atom": -0.329, "structure_is_from": "the Materials Project"}, {"formula": "LaZn2", "space_group": "Imma", "share_of_atoms": 0.3, "formation_energy_eV_per_atom": -0.4, "structure_is_from": "the Materials Project"}, {"formula": "LaMgZn", "space_group": "P-62m", "share_of_atoms": 0.3, "formation_energy_eV_per_atom": -0.284, "structure_is_by_analogy": true}], "energy_above_that_mixture_meV_per_atom": 71}, "structure": {"cell": {"a": 3.67, "c": 18.385}, "sites": [["La", "2g", 0, 0, 0.1888], ["La", "2g", 0, 0, 0.395], ["Mg", "1a", 0, 0, 0], ["Zn", "1d", 0.5, 0.5, 0.5], ["Zn", "2h", 0.5, 0.5, 0.078], ["Zn", "2h", 0.5, 0.5, 0.2924]], "relaxed_in": "r²SCAN", "before_relaxation": {"source": "a calculated one from the Alexandria database", "space_group": "P4/mmm", "cell": {"a": 3.695, "c": 18.337}, "sites": [["La", "2g", 0, 0, 0.1892], ["La", "2g", 0, 0, 0.3953], ["Mg", "1a", 0, 0, 0], ["Zn", "1d", 0.5, 0.5, 0.5], ["Zn", "2h", 0.5, 0.5, 0.0798], ["Zn", "2h", 0.5, 0.5, 0.2929]]}}, "notes_on_the_results": {"notes": ["The magnetic order is undecided, since the lowest states are too close to rank with confidence. DFT often gives a metal weak moments that the real one lacks, so this one's may not be real."]}, "run_times": {"relaxation_and_ground_state": ["The learned potential PET-MAD, first guess at the structure, which DFT may not use (10 atoms): 14 s on 4 vCPUs (AMD EPYC).", "r²SCAN single point, 9 runs: from 10 s (10 atoms, 128 k-points, light settings) to 74 s (10 atoms, 128 k-points, spin-polarised, light settings) on 4 vCPUs, summing to 4.1 min.", "r²SCAN single point (10 atoms, 392 k-points, spin-polarised): 23 s on 16 vCPUs (Intel Xeon).", "r²SCAN relaxation (10 atoms, 162 k-points, spin-polarised, 6 steps): 22 s on 16 vCPUs (AMD EPYC).", "r²SCAN single point with band energies (10 atoms, 392 k-points, bands at 124 k-points, spin-polarised): 25 s on 16 vCPUs (AMD EPYC).", "Together these used 36 vCPU-minutes."]}}